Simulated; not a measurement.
{"formula": "Cs2NaGaP2", "space_group": "Ibam", "property": "spin–orbit splittings at the band edges", "method": {"name": "r²SCAN with spin–orbit coupling", "program": "dft", "known_error": "In our tests on 11 semiconductors with no atom heavier than tellurium, r²SCAN's split-off energies were typically 5% under the measured ones (in Carrier and Wei, arXiv:cond-mat/0403409), while its gaps are usually too narrow, and its spin splittings have had only one test against measurement (Sakano et al., arXiv:1205.3005)."}, "notes": ["The bands, and so the gap, were made self-consistent with spin–orbit coupling, with no atom moved.", "The crystal has an inversion, which with time reversal keeps every level twofold, so no band's spins are split.", "Coordinates of k are in the reciprocal axes of the conventional cell.", "The remaining notes are on the crystal's structure and ground state.", "The gap in r²SCAN+rVV10 is typically 20 to 30% too narrow, by our tests."], "values": {"r²SCAN_gap_without_the_coupling_eV": 1.74, "r²SCAN_gap_with_the_coupling_eV": 1.73, "valence_top_at": "near k = (0, 0.75, 0)", "conduction_bottom_at": "Γ", "valence_spin_splitting_meV": 0, "valence_spin_splitting_coefficient_α_eV_Å": 0, "conduction_spin_splitting_meV": 0, "conduction_spin_splitting_coefficient_α_eV_Å": 0}, "structure": {"cell": {"a": 6.705, "b": 15.879, "c": 6.444}, "sites": [["Cs", "8j", 0.2311, 0.1744, 0], ["Na", "4a", 0, 0, 0.25], ["Ga", "4b", 0.5, 0, 0.25], ["P", "8j", 0.1978, 0.4186, 0]], "relaxed_in": "r²SCAN+rVV10", "starting_structure": "a calculated one from the Materials Project"}, "ground_state": {"method": "r²SCAN+rVV10", "program": "dft", "energy_above_hull_meV_per_atom": 0, "magnetic_order": "none"}, "notes_on_the_results": {"notes": ["Without the coupling, neither edge is a threefold level that lies clear of the other bands, so no split-off energy is given."]}, "run_times": {"this_property": ["r²SCAN single point, 2 runs (12 atoms): 7 s (32 k-points) and 12 s (120 k-points) on 4 vCPUs (Intel Xeon).", "r²SCAN single point with band energies (12 atoms, 32 k-points, bands at 60 k-points): 8 s on 16 vCPUs (Intel Xeon).", "r²SCAN single point with band energies, 2 runs (12 atoms, 32 k-points): 13 s (bands at 11 k-points) and 16 s (bands at 26 k-points) on 4 vCPUs (Intel Xeon).", "r²SCAN+SOC single point with band energies (12 atoms, 32 k-points, with a search for the band edges over many further k-points): 23 s on 16 vCPUs (Intel Xeon).", "Together these used 11 vCPU-minutes."]}}